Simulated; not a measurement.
{"series": "On surfaces of AlF₃, a metal atom takes 1 I in exchange for the surface's halide", "what_changes": "the face or the site", "about": "These values are gathered from the members' own records, and the series may have further members that aren't given here. A pair of members is compared in the methods that have both. The methods disagree on it if two put it in opposite orders, each by more than any stated margin, and it's otherwise too close to tell if one is within that margin. Signs are counted likewise. A percentage is null where the mean size is within the margin. Agreement between methods doesn't show that they're right.", "quantities": [{"quantity": "the energy to take up the last ligand from its acid, in eV", "methods_and_checks": ["A model of a step in thermal atomic layer etching. Materials and reagents are varied systematically, so this pair needn't be a known or workable etch. Each value is the energy of its equation's right side less the left, so a large positive one is a very unfavourable step. What isn't in square brackets is a gas. Each gas is the one written molecule, though some would condense or form dimers, as those of Al and Ga do strongly. Plane-wave PAW DFT, with no zero-point terms. Learned potentials proposed the structures, r²SCAN+rVV10 converged them, and any other method is a single point on those. RPBE has no dispersion term, so can put a state that dispersion binds, as it does a large adsorbed molecule, far too high. This sort missed our check against the temperatures at which chlorosilanes and TiCl₄ begin to etch fluoride powders, which tests only an order. Over 17 cases, the energy of an atom's whole removal from one flat face in r²SCAN+rVV10 put 28 of 38 like pairs (74%) in the measured order, where the mark was 75% and chance gives 50%. Those cases rest on seven slabs, and no other ligand or sort of surface was tested. With two or more ligands on the atom, one search alone can miss a far lower form. "], "members": [{"member": "amorphous AlF₃", "note": "[surface] + HI → [Al with 1 I] + HF. Its own record lists a doubt.", "r²SCAN+rVV10": 0.51, "HSE06-D3(BJ)": 0.33, "rev-vdW-DF2": 0.5, "RPBE": 0.5, "ωB97M-V": 0.46}, {"member": "α-AlF₃(01-12) at its fivefold site", "note": "[surface] + HI → [Al with 1 I] + HF. With 1 I, that I has taken the place of a neighbouring Al's terminal F, and only leans over to the reacting Al. ", "r²SCAN+rVV10": 0.54, "HSE06-D3(BJ)": 0.36, "rev-vdW-DF2": 0.54, "RPBE": 0.76, "ωB97M-V": 0.49}, {"member": "α-AlF₃(01-12) at its sixfold site", "note": "[surface] + HI → [Al with 1 I] + HF.", "r²SCAN+rVV10": 0.51, "HSE06-D3(BJ)": 0.31, "rev-vdW-DF2": 0.51, "RPBE": 0.65, "ωB97M-V": 0.45}, {"member": "α-AlF₃(01-12) with one added AlF₃ unit", "note": "[surface] + HI → [Al with 1 I] + HF.", "r²SCAN+rVV10": 0.51, "HSE06-D3(BJ)": 0.33, "rev-vdW-DF2": 0.5, "RPBE": 0.47, "ωB97M-V": 0.46}, {"member": "α-AlF₃(11-20)", "note": "[surface] + HI → [Al with 1 I] + HF.", "r²SCAN+rVV10": 0.36, "HSE06-D3(BJ)": 0.18, "rev-vdW-DF2": 0.38, "RPBE": 0.57, "ωB97M-V": 0.31}], "agreement": {"margin": 0.03, "all methods but RPBE": {"on_each_member's_sign": {"agree": 5, "disagree": 0}, "on_each_pair's_order": {"agree": 4, "disagree": 0, "too_close_to_tell": 6}}, "all methods": {"on_each_member's_sign": {"agree": 5, "disagree": 0}, "on_each_pair's_order": {"agree": 2, "disagree": 2, "too_close_to_tell": 6}}, "HSE06-D3(BJ) against r²SCAN+rVV10": {"on_each_member's_sign": {"agree": 5, "disagree": 0}, "on_each_pair's_order": {"agree": 4, "disagree": 0, "too_close_to_tell": 6}, "mean_difference": -0.184, "mean_absolute_difference_as_percent_of_the_mean_size": 37.9, "mean_absolute_difference_in_changes_between_members_as_percent_of_their_mean_size": 11.1}, "rev-vdW-DF2 against r²SCAN+rVV10": {"on_each_member's_sign": {"agree": 5, "disagree": 0}, "on_each_pair's_order": {"agree": 4, "disagree": 0, "too_close_to_tell": 6}, "mean_difference": 0.0, "mean_absolute_difference_as_percent_of_the_mean_size": 1.6, "mean_absolute_difference_in_changes_between_members_as_percent_of_their_mean_size": 19.4}, "ωB97M-V against r²SCAN+rVV10": {"on_each_member's_sign": {"agree": 5, "disagree": 0}, "on_each_pair's_order": {"agree": 4, "disagree": 0, "too_close_to_tell": 6}, "mean_difference": -0.052, "mean_absolute_difference_as_percent_of_the_mean_size": 10.7, "mean_absolute_difference_in_changes_between_members_as_percent_of_their_mean_size": 5.6}, "RPBE against r²SCAN+rVV10": {"on_each_member's_sign": {"agree": 5, "disagree": 0}, "on_each_pair's_order": {"agree": 2, "disagree": 2, "too_close_to_tell": 6}, "mean_difference": 0.104, "mean_absolute_difference_as_percent_of_the_mean_size": 25.5, "mean_absolute_difference_in_changes_between_members_as_percent_of_their_mean_size": 205.6}}}, {"quantity": "the energy for the atom to leave with its ligands, in eV", "methods_and_checks": ["A model of a step in thermal atomic layer etching. Materials and reagents are varied systematically, so this pair needn't be a known or workable etch. Each value is the energy of its equation's right side less the left, so a large positive one is a very unfavourable step. What isn't in square brackets is a gas. Each gas is the one written molecule, though some would condense or form dimers, as those of Al and Ga do strongly. Plane-wave PAW DFT, with no zero-point terms. Learned potentials proposed the structures, r²SCAN+rVV10 converged them, and any other method is a single point on those. RPBE has no dispersion term, so can put a state that dispersion binds, as it does a large adsorbed molecule, far too high. This sort missed our check against the temperatures at which chlorosilanes and TiCl₄ begin to etch fluoride powders, which tests only an order. Over 17 cases, the energy of an atom's whole removal from one flat face in r²SCAN+rVV10 put 28 of 38 like pairs (74%) in the measured order, where the mark was 75% and chance gives 50%. Those cases rest on seven slabs, and no other ligand or sort of surface was tested. With two or more ligands on the atom, one search alone can miss a far lower form. "], "members": [{"member": "amorphous AlF₃", "note": "[Al with 1 I] → [vacancy] + AlF₂I. Its own record lists a doubt.", "r²SCAN+rVV10": 4.2, "HSE06-D3(BJ)": 3.82, "rev-vdW-DF2": 3.53, "RPBE": 2.2, "ωB97M-V": 4.06}, {"member": "α-AlF₃(01-12) at its fivefold site", "note": "[Al with 1 I] → [vacancy] + AlF₂I. In r²SCAN+rVV10 the vacancy can heal by 0.7 eV. With 1 I, that I has taken the place of a neighbouring Al's terminal F, and only leans over to the reacting Al. ", "r²SCAN+rVV10": 5.48, "HSE06-D3(BJ)": 5.08, "rev-vdW-DF2": 4.56, "RPBE": 2.74, "ωB97M-V": 5.3}, {"member": "α-AlF₃(01-12) at its sixfold site", "note": "[Al with 1 I] → [vacancy] + AlF₂I. In r²SCAN+rVV10 the vacancy can heal by 0.8 eV.", "r²SCAN+rVV10": 5.57, "HSE06-D3(BJ)": 5.2, "rev-vdW-DF2": 4.65, "RPBE": 2.94, "ωB97M-V": 5.39}, {"member": "α-AlF₃(01-12) with one added AlF₃ unit", "note": "[Al with 1 I] → [vacancy] + AlF₂I.", "r²SCAN+rVV10": 3.33, "HSE06-D3(BJ)": 3.07, "rev-vdW-DF2": 2.7, "RPBE": 1.62, "ωB97M-V": 3.18}, {"member": "α-AlF₃(11-20)", "note": "[Al with 1 I] → [vacancy] + AlF₂I. In r²SCAN+rVV10 the vacancy can heal by 0.9 eV.", "r²SCAN+rVV10": 4.24, "HSE06-D3(BJ)": 3.94, "rev-vdW-DF2": 3.49, "RPBE": 1.94, "ωB97M-V": 4.07}], "agreement": {"margin": 0.03, "all methods but RPBE": {"on_each_member's_sign": {"agree": 5, "disagree": 0}, "on_each_pair's_order": {"agree": 9, "disagree": 1}}, "all methods": {"on_each_member's_sign": {"agree": 5, "disagree": 0}, "on_each_pair's_order": {"agree": 9, "disagree": 1}}, "HSE06-D3(BJ) against r²SCAN+rVV10": {"on_each_member's_sign": {"agree": 5, "disagree": 0}, "on_each_pair's_order": {"agree": 10, "disagree": 0}, "mean_difference": -0.342, "mean_absolute_difference_as_percent_of_the_mean_size": 7.5, "mean_absolute_difference_in_changes_between_members_as_percent_of_their_mean_size": 6.3}, "rev-vdW-DF2 against r²SCAN+rVV10": {"on_each_member's_sign": {"agree": 5, "disagree": 0}, "on_each_pair's_order": {"agree": 9, "disagree": 1}, "mean_difference": -0.778, "mean_absolute_difference_as_percent_of_the_mean_size": 17.0, "mean_absolute_difference_in_changes_between_members_as_percent_of_their_mean_size": 14.4}, "ωB97M-V against r²SCAN+rVV10": {"on_each_member's_sign": {"agree": 5, "disagree": 0}, "on_each_pair's_order": {"agree": 9, "disagree": 0, "too_close_to_tell": 1}, "mean_difference": -0.164, "mean_absolute_difference_as_percent_of_the_mean_size": 3.6, "mean_absolute_difference_in_changes_between_members_as_percent_of_their_mean_size": 1.9}, "RPBE against r²SCAN+rVV10": {"on_each_member's_sign": {"agree": 5, "disagree": 0}, "on_each_pair's_order": {"agree": 9, "disagree": 1}, "mean_difference": -2.28, "mean_absolute_difference_as_percent_of_the_mean_size": 49.9, "mean_absolute_difference_in_changes_between_members_as_percent_of_their_mean_size": 46.7}}}, {"quantity": "the energy of the whole removal from this site, in eV", "methods_and_checks": ["A model of a step in thermal atomic layer etching. Materials and reagents are varied systematically, so this pair needn't be a known or workable etch. Each value is the energy of its equation's right side less the left, so a large positive one is a very unfavourable step. What isn't in square brackets is a gas. Each gas is the one written molecule, though some would condense or form dimers, as those of Al and Ga do strongly. Plane-wave PAW DFT, with no zero-point terms. Learned potentials proposed the structures, r²SCAN+rVV10 converged them, and any other method is a single point on those. RPBE has no dispersion term, so can put a state that dispersion binds, as it does a large adsorbed molecule, far too high. This sort missed our check against the temperatures at which chlorosilanes and TiCl₄ begin to etch fluoride powders, which tests only an order. Over 17 cases, the energy of an atom's whole removal from one flat face in r²SCAN+rVV10 put 28 of 38 like pairs (74%) in the measured order, where the mark was 75% and chance gives 50%. Those cases rest on seven slabs, and no other ligand or sort of surface was tested. With two or more ligands on the atom, one search alone can miss a far lower form. "], "members": [{"member": "amorphous AlF₃", "note": "[surface] + HI → [vacancy] + AlF₂I + HF. Its own record lists a doubt.", "r²SCAN+rVV10": 4.71, "HSE06-D3(BJ)": 4.15, "rev-vdW-DF2": 4.03, "RPBE": 2.7, "ωB97M-V": 4.52}, {"member": "α-AlF₃(01-12) at its fivefold site", "note": "[surface] + HI → [vacancy] + AlF₂I + HF. In r²SCAN+rVV10 the vacancy can heal by 0.7 eV.", "r²SCAN+rVV10": 6.01, "HSE06-D3(BJ)": 5.45, "rev-vdW-DF2": 5.1, "RPBE": 3.51, "ωB97M-V": 5.78}, {"member": "α-AlF₃(01-12) at its sixfold site", "note": "[surface] + HI → [vacancy] + AlF₂I + HF. In r²SCAN+rVV10 the vacancy can heal by 0.8 eV.", "r²SCAN+rVV10": 6.08, "HSE06-D3(BJ)": 5.52, "rev-vdW-DF2": 5.16, "RPBE": 3.59, "ωB97M-V": 5.84}, {"member": "α-AlF₃(01-12) with one added AlF₃ unit", "note": "[surface] + HI → [vacancy] + AlF₂I + HF.", "r²SCAN+rVV10": 3.83, "HSE06-D3(BJ)": 3.41, "rev-vdW-DF2": 3.2, "RPBE": 2.09, "ωB97M-V": 3.64}, {"member": "α-AlF₃(11-20)", "note": "[surface] + HI → [vacancy] + AlF₂I + HF. In r²SCAN+rVV10 the vacancy can heal by 0.9 eV.", "r²SCAN+rVV10": 4.6, "HSE06-D3(BJ)": 4.12, "rev-vdW-DF2": 3.87, "RPBE": 2.51, "ωB97M-V": 4.38}], "agreement": {"margin": 0.03, "all methods but RPBE": {"on_each_member's_sign": {"agree": 5, "disagree": 0}, "on_each_pair's_order": {"agree": 9, "disagree": 0, "too_close_to_tell": 1}}, "all methods": {"on_each_member's_sign": {"agree": 5, "disagree": 0}, "on_each_pair's_order": {"agree": 9, "disagree": 0, "too_close_to_tell": 1}}, "HSE06-D3(BJ) against r²SCAN+rVV10": {"on_each_member's_sign": {"agree": 5, "disagree": 0}, "on_each_pair's_order": {"agree": 9, "disagree": 0, "too_close_to_tell": 1}, "mean_difference": -0.516, "mean_absolute_difference_as_percent_of_the_mean_size": 10.2, "mean_absolute_difference_in_changes_between_members_as_percent_of_their_mean_size": 6.1}, "rev-vdW-DF2 against r²SCAN+rVV10": {"on_each_member's_sign": {"agree": 5, "disagree": 0}, "on_each_pair's_order": {"agree": 10, "disagree": 0}, "mean_difference": -0.774, "mean_absolute_difference_as_percent_of_the_mean_size": 15.3, "mean_absolute_difference_in_changes_between_members_as_percent_of_their_mean_size": 13.7}, "ωB97M-V against r²SCAN+rVV10": {"on_each_member's_sign": {"agree": 5, "disagree": 0}, "on_each_pair's_order": {"agree": 10, "disagree": 0}, "mean_difference": -0.214, "mean_absolute_difference_as_percent_of_the_mean_size": 4.2, "mean_absolute_difference_in_changes_between_members_as_percent_of_their_mean_size": 2.4}, "RPBE against r²SCAN+rVV10": {"on_each_member's_sign": {"agree": 5, "disagree": 0}, "on_each_pair's_order": {"agree": 10, "disagree": 0}, "mean_difference": -2.17, "mean_absolute_difference_as_percent_of_the_mean_size": 42.9, "mean_absolute_difference_in_changes_between_members_as_percent_of_their_mean_size": 33.8}}}, {"quantity": "the energy to take up the last ligand from another reagent, in eV", "methods_and_checks": ["A model of a step in thermal atomic layer etching. Materials and reagents are varied systematically, so this pair needn't be a known or workable etch. Each value is the energy of its equation's right side less the left, so a large positive one is a very unfavourable step. What isn't in square brackets is a gas. Each gas is the one written molecule, though some would condense or form dimers, as those of Al and Ga do strongly. Plane-wave PAW DFT, with no zero-point terms. Learned potentials proposed the structures, r²SCAN+rVV10 converged them, and any other method is a single point on those. RPBE has no dispersion term, so can put a state that dispersion binds, as it does a large adsorbed molecule, far too high. This sort missed our check against the temperatures at which chlorosilanes and TiCl₄ begin to etch fluoride powders, which tests only an order. Over 17 cases, the energy of an atom's whole removal from one flat face in r²SCAN+rVV10 put 28 of 38 like pairs (74%) in the measured order, where the mark was 75% and chance gives 50%. Those cases rest on seven slabs, and no other ligand or sort of surface was tested. With two or more ligands on the atom, one search alone can miss a far lower form. "], "members": [{"member": "amorphous AlF₃", "note": "[surface] + SiI₄ → [Al with 1 I] + SiFI₃. Its own record lists a doubt.", "r²SCAN+rVV10": -0.06, "HSE06-D3(BJ)": -0.05, "rev-vdW-DF2": 0.0, "RPBE": 0.02, "ωB97M-V": -0.11}, {"member": "α-AlF₃(01-12) at its fivefold site", "note": "[surface] + SiI₄ → [Al with 1 I] + SiFI₃. With 1 I, that I has taken the place of a neighbouring Al's terminal F, and only leans over to the reacting Al. ", "r²SCAN+rVV10": -0.03, "HSE06-D3(BJ)": -0.01, "rev-vdW-DF2": 0.04, "RPBE": 0.28, "ωB97M-V": -0.09}, {"member": "α-AlF₃(01-12) at its sixfold site", "note": "[surface] + SiI₄ → [Al with 1 I] + SiFI₃.", "r²SCAN+rVV10": -0.06, "HSE06-D3(BJ)": -0.06, "rev-vdW-DF2": 0.01, "RPBE": 0.17, "ωB97M-V": -0.12}, {"member": "α-AlF₃(01-12) with one added AlF₃ unit", "note": "[surface] + SiI₄ → [Al with 1 I] + SiFI₃.", "r²SCAN+rVV10": -0.07, "HSE06-D3(BJ)": -0.04, "rev-vdW-DF2": -0.01, "RPBE": -0.01, "ωB97M-V": -0.12}, {"member": "α-AlF₃(11-20)", "note": "[surface] + SiI₄ → [Al with 1 I] + SiFI₃.", "r²SCAN+rVV10": -0.21, "HSE06-D3(BJ)": -0.19, "rev-vdW-DF2": -0.12, "RPBE": 0.09, "ωB97M-V": -0.27}], "agreement": {"margin": 0.03, "all methods but RPBE": {"on_each_member's_sign": {"agree": 1, "disagree": 1, "too_close_to_tell": 3}, "on_each_pair's_order": {"agree": 4, "disagree": 0, "too_close_to_tell": 6}}, "all methods": {"on_each_member's_sign": {"agree": 0, "disagree": 3, "too_close_to_tell": 2}, "on_each_pair's_order": {"agree": 2, "disagree": 2, "too_close_to_tell": 6}}, "HSE06-D3(BJ) against r²SCAN+rVV10": {"on_each_member's_sign": {"agree": 4, "disagree": 0, "too_close_to_tell": 1}, "on_each_pair's_order": {"agree": 4, "disagree": 0, "too_close_to_tell": 6}, "mean_difference": 0.016, "mean_absolute_difference_as_percent_of_the_mean_size": 18.6, "mean_absolute_difference_in_changes_between_members_as_percent_of_their_mean_size": 18.9}, "rev-vdW-DF2 against r²SCAN+rVV10": {"on_each_member's_sign": {"agree": 1, "disagree": 0, "too_close_to_tell": 4}, "on_each_pair's_order": {"agree": 5, "disagree": 0, "too_close_to_tell": 5}, "mean_difference": 0.07, "mean_absolute_difference_as_percent_of_the_mean_size": 81.4, "mean_absolute_difference_in_changes_between_members_as_percent_of_their_mean_size": 18.9}, "ωB97M-V against r²SCAN+rVV10": {"on_each_member's_sign": {"agree": 4, "disagree": 0, "too_close_to_tell": 1}, "on_each_pair's_order": {"agree": 4, "disagree": 0, "too_close_to_tell": 6}, "mean_difference": -0.056, "mean_absolute_difference_as_percent_of_the_mean_size": 65.1, "mean_absolute_difference_in_changes_between_members_as_percent_of_their_mean_size": 8.1}, "RPBE against r²SCAN+rVV10": {"on_each_member's_sign": {"agree": 0, "disagree": 2, "too_close_to_tell": 3}, "on_each_pair's_order": {"agree": 3, "disagree": 2, "too_close_to_tell": 5}, "mean_difference": 0.196, "mean_absolute_difference_as_percent_of_the_mean_size": 227.9, "mean_absolute_difference_in_changes_between_members_as_percent_of_their_mean_size": 194.6}}}, {"quantity": "the energy of the whole removal from this site by that reagent, in eV", "methods_and_checks": ["A model of a step in thermal atomic layer etching. Materials and reagents are varied systematically, so this pair needn't be a known or workable etch. Each value is the energy of its equation's right side less the left, so a large positive one is a very unfavourable step. What isn't in square brackets is a gas. Each gas is the one written molecule, though some would condense or form dimers, as those of Al and Ga do strongly. Plane-wave PAW DFT, with no zero-point terms. Learned potentials proposed the structures, r²SCAN+rVV10 converged them, and any other method is a single point on those. RPBE has no dispersion term, so can put a state that dispersion binds, as it does a large adsorbed molecule, far too high. This sort missed our check against the temperatures at which chlorosilanes and TiCl₄ begin to etch fluoride powders, which tests only an order. Over 17 cases, the energy of an atom's whole removal from one flat face in r²SCAN+rVV10 put 28 of 38 like pairs (74%) in the measured order, where the mark was 75% and chance gives 50%. Those cases rest on seven slabs, and no other ligand or sort of surface was tested. With two or more ligands on the atom, one search alone can miss a far lower form. "], "members": [{"member": "amorphous AlF₃", "note": "[surface] + SiI₄ → [vacancy] + AlF₂I + SiFI₃. Its own record lists a doubt.", "r²SCAN+rVV10": 4.14, "HSE06-D3(BJ)": 3.77, "rev-vdW-DF2": 3.53, "RPBE": 2.22, "ωB97M-V": 3.95}, {"member": "α-AlF₃(01-12) at its fivefold site", "note": "[surface] + SiI₄ → [vacancy] + AlF₂I + SiFI₃. In r²SCAN+rVV10 the vacancy can heal by 0.7 eV.", "r²SCAN+rVV10": 5.44, "HSE06-D3(BJ)": 5.07, "rev-vdW-DF2": 4.6, "RPBE": 3.03, "ωB97M-V": 5.21}, {"member": "α-AlF₃(01-12) at its sixfold site", "note": "[surface] + SiI₄ → [vacancy] + AlF₂I + SiFI₃. In r²SCAN+rVV10 the vacancy can heal by 0.8 eV.", "r²SCAN+rVV10": 5.51, "HSE06-D3(BJ)": 5.14, "rev-vdW-DF2": 4.66, "RPBE": 3.11, "ωB97M-V": 5.27}, {"member": "α-AlF₃(01-12) with one added AlF₃ unit", "note": "[surface] + SiI₄ → [vacancy] + AlF₂I + SiFI₃.", "r²SCAN+rVV10": 3.26, "HSE06-D3(BJ)": 3.03, "rev-vdW-DF2": 2.7, "RPBE": 1.61, "ωB97M-V": 3.06}, {"member": "α-AlF₃(11-20)", "note": "[surface] + SiI₄ → [vacancy] + AlF₂I + SiFI₃. In r²SCAN+rVV10 the vacancy can heal by 0.9 eV.", "r²SCAN+rVV10": 4.03, "HSE06-D3(BJ)": 3.75, "rev-vdW-DF2": 3.37, "RPBE": 2.03, "ωB97M-V": 3.8}], "agreement": {"margin": 0.03, "all methods but RPBE": {"on_each_member's_sign": {"agree": 5, "disagree": 0}, "on_each_pair's_order": {"agree": 9, "disagree": 0, "too_close_to_tell": 1}}, "all methods": {"on_each_member's_sign": {"agree": 5, "disagree": 0}, "on_each_pair's_order": {"agree": 9, "disagree": 0, "too_close_to_tell": 1}}, "HSE06-D3(BJ) against r²SCAN+rVV10": {"on_each_member's_sign": {"agree": 5, "disagree": 0}, "on_each_pair's_order": {"agree": 9, "disagree": 0, "too_close_to_tell": 1}, "mean_difference": -0.324, "mean_absolute_difference_as_percent_of_the_mean_size": 7.2, "mean_absolute_difference_in_changes_between_members_as_percent_of_their_mean_size": 6.3}, "rev-vdW-DF2 against r²SCAN+rVV10": {"on_each_member's_sign": {"agree": 5, "disagree": 0}, "on_each_pair's_order": {"agree": 10, "disagree": 0}, "mean_difference": -0.704, "mean_absolute_difference_as_percent_of_the_mean_size": 15.7, "mean_absolute_difference_in_changes_between_members_as_percent_of_their_mean_size": 13.7}, "ωB97M-V against r²SCAN+rVV10": {"on_each_member's_sign": {"agree": 5, "disagree": 0}, "on_each_pair's_order": {"agree": 10, "disagree": 0}, "mean_difference": -0.218, "mean_absolute_difference_as_percent_of_the_mean_size": 4.9, "mean_absolute_difference_in_changes_between_members_as_percent_of_their_mean_size": 2.2}, "RPBE against r²SCAN+rVV10": {"on_each_member's_sign": {"agree": 5, "disagree": 0}, "on_each_pair's_order": {"agree": 10, "disagree": 0}, "mean_difference": -2.08, "mean_absolute_difference_as_percent_of_the_mean_size": 46.4, "mean_absolute_difference_in_changes_between_members_as_percent_of_their_mean_size": 33.8}}}]}